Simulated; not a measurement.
{"formula": "Pd15PtIn4", "space_group": "P4/mmm", "property": "orbital make-up of the electronic states", "method": {"name": "r²SCAN, with Löwdin's projections of the states", "program": "our DFT code", "known_error": "In our tests on 61 crystals, our DFT code and VASP agreed within 0.05 eV on a centre and 1 point on a share nine times in ten, but another choice of orbitals often changes a share by 10 to 60% of itself, and typically moves a centre by 0.1 eV, or by 0.3 for an early metal's d and 0.7 for a metal's p."}, "notes": ["Our DFT code projects the states on free atoms' orbitals, made orthogonal by Löwdin's method, and our own script averages over energy, so counts and shares are approximate.", "A shell's centre is the mean energy of the middle 80% of its filled states, over all its element's atoms, and its marks are the means around their 10% and 90% points. Its count includes its share of the bonds, so a formally empty shell has one too.", "Energies are from the Fermi level, and states are counted down to −12 eV, or −17 for In 5s and In 5p. A shell may have gaps between its marks, so its centre is a mean and needn't be a level. Weight in a distant band can pull a mark far out, and the centre too.", "Densities of states are of both spins, and are converged to about 5%, except beside narrow peaks and in dips. Those at the Fermi level are averaged over about 0.1 eV, so beside a steep edge they take in its tail.", "The rest of the states lies in shells that aren't named, such as most elements' outer s, or in no orbital, as between the atoms. Most metals' empty p shells aren't projected on, so their neighbours' counts and shares take in part of that weight.", "These states are calculated without spin–orbit coupling, which would split In 5p and Pt 5d."], "structure": {"cell": {"a": 3.976, "c": 19.949}, "sites": [["Pd", "1a", 0, 0, 0], ["Pd", "2e", 0, 0.5, 0.5], ["Pd", "2g", 0, 0, 0.1961], ["Pd", "2g", 0, 0, 0.3983], ["Pd", "4i", 0, 0.5, 0.0971], ["Pd", "4i", 0, 0.5, 0.2974], ["Pt", "1c", 0.5, 0.5, 0], ["In", "2h", 0.5, 0.5, 0.1974], ["In", "2h", 0.5, 0.5, 0.3992]], "relaxed_in": "r²SCAN", "starting_structure": "a calculated one from the Alexandria database"}, "values": {"filled_shells": {"Pd 4d": {"electrons_per_atom": 9.3, "centre_eV": -2.5, "lower_mark_eV": -4.4, "upper_mark_eV": -0.7}, "Pt 5d": {"electrons_per_atom": 9.0, "centre_eV": -2.69, "lower_mark_eV": -4.8, "upper_mark_eV": -0.3}, "In 5s": {"electrons_per_atom": 1.1, "centre_eV": -6.07, "lower_mark_eV": -7.8, "upper_mark_eV": -0.9}, "In 5p": {"electrons_per_atom": 1.9, "centre_eV": -3.63, "lower_mark_eV": -5.7, "upper_mark_eV": -1.2}}, "states_at_the_fermi_level_per_eV_per_atom": 0.88, "mean_states_per_eV_per_atom_in_ranges_from_the_fermi_level": {"−1.5 to 0 eV": 1.47, "−0.3 to 0 eV": 1.36, "0 to 0.3 eV": 0.49, "0 to 1.5 eV": 0.3}, "shares_at_the_fermi_level_percent": {"Pd 4d": 77, "Pt 5d": 10, "In 5p": 3, "In 5s": 3, "the rest": 7}, "states_at_the_fermi_level_per_eV_per_atom_of_its_element": {"Pd 4d": 0.9, "Pt 5d": 1.72, "In 5s": 0.13, "In 5p": 0.14}}, "ground_state": {"method": "r²SCAN", "program": "our DFT code", "energy_above_hull_meV_per_atom": 25, "magnetic_order": "none"}, "notes_on_the_results": {"notes": ["Within 1.5 eV of the Fermi level the density of states, per eV and atom and averaged over about 0.1 eV, is highest (2.65) at the lower end of that range. Within 1.5 eV of the Fermi level it is lowest (0.20) at +1.00 eV."]}, "run_times": {"this_property": ["Our DFT code, r²SCAN single point with density of states (20 atoms, 243 k-points, 1,156-point k-mesh for the density of states): 42 s on 16 vCPUs (AMD EPYC)."]}}